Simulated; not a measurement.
{"material": "amorphous SiO₂/largely crystalline HfO₂ with an oxide layer of 75% Ta and 25% Pm", "family": "dipole layers between amorphous silica and largely crystalline hafnia", "design": {"dopant": "Pm", "codopant": "Ta", "share": 75}, "added_cations_1e14_per_cm2": {"Pm": 1.81, "Ta": 5.44}, "method": "Learned potentials made this structure. NEP89 quenched the two films, and PET-MAD relaxed them, and then, with every mass set to 25 u, melted the middle of the stack at 5000 K, held it at 3200 K for 4.5 ps, cooled it to 1400 K in 9 ps and then to 100 K, and relaxed it. r²SCAN in our DFT code at 500 eV (PAW, Γ point, dipole correction) then relaxed it for up to 12 steps, towards 0.12 eV/Å. Atoms tagged 0 stayed where the potentials put them, and those tagged 2 moved as one body. The undoped stacks' and crystalline oxides' values were calculated beforehand in our DFT code, with the same PAW files. A threshold shift is the vacuum step of a blank, which is the same stack with a layer of HfO₂, less this stack's. The learned potential is poor for open 4f shells, so it melted La in place of Pm, and only the DFT relaxation tells the two apart. There Pm is trivalent, with its 4f electrons held in the core, so their levels are left out of the gap.", "check_against_measurements": "This method missed its check: for six elements, differences between mean shifts were 0.32 V off, where 0.25 was allowed and predicting no change gives 0.44. That supports a large change's direction, and not its size. The other quantities are unchecked. No measured shift was compared for Pm.", "limits": "There is no silicon channel, gate metal or fixed charge, and the layer was put at the interface by hand. The potentials have no explicit long-range electrostatics. PET-MAD's energies favour large dipoles more than r²SCAN's do, so it probably exaggerates differences between layers. The slab's free faces can set its gap. The melt's height is fixed by an assumed volume for each oxide, which the added thickness mostly repeats.", "note": "This is one small glass. Its step scatters from glass to glass by 0.6 to 1.2 V, depending on the layer, so only the mean of many is a prediction. A state's shares are as our DFT code divides it among the atoms, and another division would give other shares.", "caution": "Some of these results are doubtful; see the notes after them.", "zero_of_the_shifts": "The blank only adds HfO₂ to HfO₂, which should shift nothing, yet its vacuum step lies 0.26 ± 0.05 V from that of the stack with no layer, for an unknown cause. So the zero of these shifts is unsure by about that much, and those from the blank were mostly more negative than the measured ones. This layer's mean shift is negative from the blank and positive from the stack with no layer, so the calculation doesn't show which way it moves a threshold.", "threshold_shift_of_all_cells_V": {"mean": -0.23, "standard_error": 0.068, "cells": 128, "mean_from_the_stack_with_no_layer": 0.035}, "r2SCAN": {"vacuum_step_hafnia_less_silica_eV": -1.11, "slab_gap_eV": 3.574, "highest_filled_state_shares": {"O": 0.95, "Si": 0.04, "Hf": 0.0, "Ta": 0.0, "Pm": 0.0}, "lowest_empty_state_shares": {"O": 0.35, "Si": 0.01, "Hf": 0.04, "Ta": 0.59, "Pm": 0.01}, "threshold_shift_V": 0.336, "largest_force_left_eV_per_angstrom": 0.055, "dopants": {"Pm": {"effective_coordination_number": 5.36, "oxygen_bond_angstrom": 2.372, "share_of_its_oxygens_on_Si": 0.23, "share_of_its_oxygens_on_Hf": 0.62}, "Ta": {"effective_coordination_number": 4.56, "oxygen_bond_angstrom": 1.907, "share_of_its_oxygens_on_Si": 0.48, "share_of_its_oxygens_on_Hf": 0.24}}, "Si_O_Si_bridges": 42, "oxygens_on_one_Si": 13, "O_O_bonds": 0}, "structure_from_the_learned_potentials": {"cell_angstrom": [10.5, 10.5, 30.0], "elements": "O O O O O O Si O O O O Si O Si O O O O O O Si Si O O O Si O O Si Si O O Si O O O Si Si O O O Si O Si O Si O O O O O Si Si Si O O Si Si O Si O Si O Si O O O Si O O O Si O O O Hf O O O Hf Hf Hf O O O Hf Hf O O O O O O O O O O O Hf O O Hf O Hf O Hf O O Hf Hf O O Hf O O Hf Hf Hf O O O O O Hf Hf Hf O O O O O O Hf O O O Hf Hf O O Hf Hf O O Ta Pm O O Ta O O Ta O O O Ta O O Ta O O O O O O O O Ta Pm O", "tags": "10001101011011010100010001101011110100110100101110011000110110110010001012112222121121221212222111111221211221212112211222212111121221121112221211111111111111111111111111", "positions_angstrom": [[9.611, 3.59, 14.683], [0.661, 9.747, 8.335], [6.392, 0.08, 6.07], [7.056, 6.276, 7.96], [9.78, 1.804, 11.987], [6.614, 4.589, 10.062], [3.548, 4.322, 8.581], [0.586, 4.517, 16.894], [1.014, 5.761, 5.712], [1.57, 9.142, 10.656], [6.817, 5.9, 12.502], [2.032, 4.522, 6.011], [2.968, 7.556, 11.676], [7.851, 9.117, 9.629], [0.21, 8.219, 6.217], [8.537, 2.334, 9.689], [8.786, 9.761, 7.059], [3.312, 5.494, 9.742], [6.623, 9.384, 8.484], [3.448, 2.837, 9.229], [7.683, 5.137, 8.89], [4.156, 0.269, 13.475], [4.848, 4.446, 7.612], [6.923, 8.059, 6.134], [3.56, 4.6, 5.359], [10.012, 6.675, 9.601], [7.56, 0.814, 11.984], [0.083, 6.417, 8.123], [1.544, 10.278, 9.562], [8.781, 2.547, 8.084], [6.87, 8.954, 10.908], [2.472, 5.101, 12.167], [2.009, 8.937, 12.253], [3.216, 9.463, 13.347], [0.452, 0.403, 5.956], [1.839, 2.647, 12.135], [10.4, 6.648, 6.513], [6.131, 1.59, 6.637], [8.859, 5.605, 9.946], [6.744, 9.05, 13.359], [1.228, 3.154, 5.562], [0.42, 4.466, 15.266], [7.602, 1.926, 7.196], [0.953, 1.858, 6.523], [0.819, 6.473, 10.535], [5.069, 4.354, 6.005], [8.798, 10.4, 9.964], [9.026, 8.014, 9.506], [4.958, 3.889, 12.064], [2.431, 1.623, 7.132], [10.278, 2.245, 7.577], [0.942, 1.384, 11.812], [8.698, 1.236, 10.843], [3.51, 1.493, 8.324], [5.62, 2.829, 5.685], [5.017, 1.381, 7.79], [6.534, 10.02, 12.064], [6.482, 4.426, 11.717], [8.871, 6.285, 6.027], [2.409, 6.214, 10.964], [0.874, 1.128, 10.193], [7.275, 6.494, 6.368], [5.094, 0.204, 12.129], [1.152, 7.256, 14.487], [2.263, 4.556, 7.623], [8.531, 4.134, 7.952], [3.666, 1.791, 13.724], [10.399, 9.663, 6.889], [6.222, 5.468, 5.613], [3.064, 0.186, 9.134], [0.888, 8.067, 13.134], [7.186, 9.444, 6.949], [7.604, 9.116, 20.625], [4.041, 10.184, 24.629], [0.56, 9.143, 20.524], [9.332, 7.964, 20.405], [9.277, 2.538, 22.627], [7.537, 7.744, 24.583], [7.543, 10.187, 24.632], [5.788, 3.785, 24.211], [5.793, 2.776, 20.514], [7.54, 1.127, 23.106], [1.051, 8.343, 15.736], [7.537, 1.364, 20.909], [4.038, 2.491, 24.578], [0.446, 0.167, 19.179], [4.043, 6.372, 23.106], [9.29, 0.008, 22.818], [4.201, 4.59, 14.517], [4.037, 4.935, 24.637], [2.213, 6.467, 19.016], [2.283, 2.531, 22.626], [0.543, 4.931, 24.641], [9.285, 7.785, 22.626], [5.792, 0.008, 22.814], [7.537, 3.907, 20.88], [0.847, 0.036, 17.071], [9.292, 1.352, 19.007], [2.283, 2.735, 20.518], [7.579, 6.626, 20.967], [5.862, 4.156, 18.989], [5.792, 9.036, 24.204], [5.786, 2.535, 22.623], [4.086, 5.326, 19.246], [7.538, 4.936, 24.641], [9.267, 2.757, 20.492], [0.504, 6.62, 20.94], [0.533, 2.489, 24.582], [9.287, 3.786, 24.216], [5.78, 8.024, 20.466], [5.792, 5.256, 22.822], [4.031, 1.366, 20.958], [7.54, 6.375, 23.111], [4.023, 6.609, 20.925], [6.987, 2.197, 14.851], [2.294, 9.033, 24.204], [0.544, 6.369, 23.109], [7.505, 0.096, 19.21], [2.286, 1.322, 19.016], [2.299, 7.78, 22.619], [7.532, 2.493, 24.584], [4.047, 7.742, 24.577], [9.291, 5.259, 22.829], [2.244, 7.844, 20.493], [4.04, 1.122, 23.104], [7.53, 5.311, 19.423], [9.128, 4.099, 18.921], [3.664, 7.911, 16.52], [0.529, 1.386, 20.937], [0.548, 7.74, 24.576], [5.753, 1.376, 19.04], [2.291, 5.253, 22.819], [9.291, 9.038, 24.209], [3.874, 5.187, 17.131], [0.541, 3.903, 20.558], [0.541, 10.18, 24.635], [0.473, 5.201, 18.983], [4.118, 0.112, 19.311], [4.029, 3.891, 20.728], [2.288, 0.005, 22.815], [0.539, 1.121, 23.108], [2.289, 3.785, 24.212], [5.882, 6.825, 15.175], [5.792, 7.784, 22.619], [2.479, 9.306, 16.874], [9.38, 9.593, 16.078], [9.304, 6.574, 18.928], [7.595, 3.439, 12.408], [5.931, 1.168, 16.039], [1.764, 3.707, 14.72], [2.368, 9.158, 18.726], [8.548, 2.34, 13.782], [7.291, 0.271, 17.017], [2.378, 3.95, 18.835], [3.959, 9.119, 20.683], [3.272, 3.656, 13.058], [5.764, 9.411, 18.948], [0.198, 5.963, 14.68], [4.111, 6.163, 15.593], [3.756, 0.194, 17.046], [1.219, 0.04, 12.605], [9.261, 9.371, 18.646], [8.563, 7.576, 14.742], [5.819, 6.618, 19.028], [5.128, 0.019, 14.782], [9.186, 0.758, 14.483], [4.954, 2.553, 16.66], [7.06, 7.265, 13.825], [2.714, 2.834, 16.828], [2.644, 6.655, 14.55]]}, "structure_after_r2SCAN": {"cell_angstrom": [10.5, 10.5, 30.0], "elements": "O O O O O O Si O O O O Si O Si O O O O O O Si Si O O O Si O O Si Si O O Si O O O Si Si O O O Si O Si O Si O O O O O Si Si Si O O Si Si O Si O Si O Si O O O Si O O O Si O O O Hf O O O Hf Hf Hf O O O Hf Hf O O O O O O O O O O O Hf O O Hf O Hf O Hf O O Hf Hf O O Hf O O Hf Hf Hf O O O O O Hf Hf Hf O O O O O O Hf O O O Hf Hf O O Hf Hf O O Ta Pm O O Ta O O Ta O O O Ta O O Ta O O O O O O O O Ta Pm O", "tags": "10001101011011010100010001101011110100110100101110011000110110110010001012112222121121221212222111111221211221212112211222212111121221121112221211111111111111111111111111", "positions_angstrom": [[9.507, 3.266, 14.525], [0.661, 9.747, 8.335], [6.392, 0.08, 6.07], [7.056, 6.276, 7.96], [9.631, 1.633, 11.956], [6.603, 4.503, 9.979], [3.548, 4.322, 8.581], [0.429, 4.249, 16.592], [1.014, 5.761, 5.712], [1.644, 9.075, 10.61], [6.698, 5.69, 12.409], [2.032, 4.522, 6.011], [2.918, 7.464, 11.728], [7.834, 9.038, 9.607], [0.21, 8.219, 6.217], [8.474, 2.28, 9.667], [8.786, 9.761, 7.059], [3.34, 5.524, 9.698], [6.623, 9.384, 8.484], [3.448, 2.837, 9.229], [7.683, 5.137, 8.89], [4.071, 0.056, 13.402], [4.848, 4.446, 7.612], [6.923, 8.059, 6.134], [3.56, 4.6, 5.359], [10.007, 6.646, 9.594], [7.341, 0.681, 11.907], [0.083, 6.417, 8.123], [1.558, 10.242, 9.551], [8.781, 2.547, 8.084], [6.866, 8.742, 10.867], [2.417, 4.939, 12.004], [1.896, 8.827, 12.236], [3.005, 9.325, 13.504], [0.452, 0.403, 5.956], [1.665, 2.531, 12.049], [10.4, 6.648, 6.513], [6.131, 1.59, 6.637], [8.838, 5.601, 9.962], [6.751, 8.874, 13.318], [1.228, 3.154, 5.562], [0.299, 4.191, 14.975], [7.602, 1.926, 7.196], [0.953, 1.858, 6.523], [0.811, 6.428, 10.513], [5.069, 4.354, 6.005], [8.723, 10.338, 9.965], [9.044, 7.986, 9.456], [4.878, 3.663, 11.808], [2.431, 1.623, 7.132], [10.278, 2.245, 7.577], [0.775, 1.257, 11.775], [8.531, 1.17, 10.822], [3.51, 1.493, 8.324], [5.62, 2.829, 5.685], [5.017, 1.381, 7.79], [6.441, 9.792, 12.01], [6.399, 4.244, 11.602], [8.871, 6.285, 6.027], [2.395, 6.156, 10.927], [0.807, 1.037, 10.162], [7.275, 6.494, 6.368], [4.918, -0.227, 12.025], [0.929, 6.962, 14.241], [2.263, 4.556, 7.623], [8.531, 4.134, 7.952], [3.596, 1.586, 13.453], [10.399, 9.663, 6.889], [6.222, 5.468, 5.613], [3.064, 0.186, 9.134], [0.704, 7.91, 12.966], [7.186, 9.444, 6.949], [7.425, 8.683, 20.177], [3.842, 9.745, 24.171], [0.367, 8.736, 20.115], [9.141, 7.557, 19.97], [9.078, 2.098, 22.169], [7.338, 7.305, 24.125], [7.344, 9.747, 24.173], [5.589, 3.346, 23.753], [5.609, 2.359, 20.027], [7.341, 0.687, 22.648], [0.775, 7.98, 15.531], [7.268, 0.945, 20.417], [3.84, 2.052, 24.12], [0.277, -0.215, 18.773], [3.844, 5.932, 22.647], [9.091, -0.432, 22.359], [4.158, 4.438, 14.193], [3.839, 4.495, 24.179], [2.022, 6.126, 18.591], [2.084, 2.092, 22.168], [0.344, 4.492, 24.183], [9.086, 7.346, 22.168], [5.593, -0.431, 22.356], [7.327, 3.49, 20.426], [0.649, -0.174, 16.637], [9.116, 0.968, 18.585], [2.086, 2.36, 20.097], [7.377, 6.202, 20.522], [5.665, 3.765, 18.547], [5.594, 8.597, 23.745], [5.587, 2.095, 22.165], [3.894, 4.93, 18.842], [7.339, 4.496, 24.183], [9.071, 2.367, 20.047], [0.298, 6.191, 20.483], [0.334, 2.05, 24.124], [9.088, 3.346, 23.758], [5.587, 7.615, 20.027], [5.593, 4.816, 22.363], [3.926, 0.938, 20.465], [7.341, 5.935, 22.653], [3.835, 6.205, 20.49], [6.865, 2.066, 15.001], [2.095, 8.594, 23.746], [0.345, 5.929, 22.651], [7.369, -0.338, 18.755], [2.084, 0.983, 18.603], [2.1, 7.341, 22.161], [7.334, 2.053, 24.126], [3.848, 7.302, 24.119], [9.093, 4.82, 22.371], [2.045, 7.476, 20.05], [3.841, 0.683, 22.646], [7.336, 4.914, 18.97], [8.948, 3.714, 18.509], [3.47, 7.69, 16.225], [0.34, 0.97, 20.504], [0.35, 7.3, 24.118], [5.566, 1.033, 18.326], [2.093, 4.814, 22.361], [9.092, 8.598, 23.751], [3.646, 4.911, 16.78], [0.341, 3.489, 20.156], [0.342, 9.741, 24.176], [0.282, 4.862, 18.624], [3.899, -0.303, 18.857], [3.858, 3.467, 20.311], [2.089, -0.434, 22.357], [0.34, 0.682, 22.65], [2.09, 3.345, 23.753], [5.718, 6.669, 15.014], [5.594, 7.344, 22.161], [2.25, 9.062, 16.411], [9.161, 9.314, 15.778], [9.092, 6.194, 18.489], [7.451, 3.212, 12.309], [5.67, 0.982, 16.1], [1.691, 3.471, 14.514], [2.112, 8.873, 18.277], [8.274, 2.096, 13.761], [7.214, -0.143, 16.676], [2.186, 3.604, 18.464], [3.734, 8.704, 20.22], [3.216, 3.449, 12.83], [5.57, 9.059, 18.568], [0.005, 5.639, 14.303], [3.938, 5.942, 15.318], [3.568, -0.055, 16.671], [1.094, -0.094, 12.556], [9.118, 8.983, 18.231], [8.453, 7.284, 14.693], [5.626, 6.241, 18.582], [5.126, -0.08, 14.642], [8.917, 0.463, 14.272], [4.535, 2.395, 16.277], [6.968, 7.049, 13.722], [2.369, 2.445, 16.52], [2.425, 6.385, 14.314]]}, "notes_on_the_results": {"known_limit": "Where our DFT code holds a lanthanide's 4f shell in the core, it uses pslibrary's PAW files with an added f projector. That projector was set by agreement with VASP, so a repeat in VASP isn't wholly independent. "}, "run_times": ["melt and quench of 2 cells with the learned potential PET-MAD, 64 runs (170 atoms): 2,063 to 6,745 s each on 4 vCPUs (AMD EPYC, Intel Xeon).", "r²SCAN relaxation in our DFT code, 128 runs (170 atoms): 132 to 729 s each on 16 vCPUs (AMD EPYC, Intel Xeon).", "HSE06 single point in our DFT code, 4 runs (170 atoms): 686 to 1,830 s each on 16 vCPUs (AMD EPYC, Intel Xeon)."]}